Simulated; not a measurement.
{"formula": "Li2BaGeTe4", "space_group": "I-42m", "property": "refractive index and optical absorption", "method": {"name": "r²SCAN+rVV10 by independent particles, moved to HSE06's gap, without excitons, local fields, phonons or spin–orbit coupling", "program": "dft", "known_error": "In our tests on 54 crystals with direct gaps over 1.2 eV, it missed the refractive index measured below the gap by 3% on average, while Abbe numbers were about a quarter too high, and absorption near the edge was often only half the measured."}, "notes": ["If p, d or f levels of Te form a band edge, spin–orbit coupling mixes them, which can brighten a weak or forbidden transition, though not one that parity forbids.", "Coordinates of k are in the reciprocal axes of the conventional cell."], "caution": "Some of these results are doubtful; see the notes after them.", "values": {"refractive_index_at_long_wavelengths": 2.61, "electronic_permittivity": 6.81, "refractive_index_at_589_nm": 2.96, "refractive_index_at_589_nm_by_polarisation": {"across c": 2.99, "along c": 2.89}, "birefringence_at_long_wavelengths": 0.069, "birefringence_at_589_nm": 0.094, "abbe_number": null, "onset_of_direct_absorption_at_1_per_μm_eV": 2.09, "onset_above_band_gap_eV": 1.22, "onset_of_direct_absorption_at_10_per_μm_eV": 2.71, "direct_absorption_at_589_nm_per_μm": 1.0, "efficiency_of_an_ideal_solar_cell_0.5_μm_thick_by_direct_absorption_percent": 9.3}, "structure": {"cell": {"a": 7.581, "c": 8.82}, "sites": [["Li", "4d", 0, 0.5, 0.25], ["Ba", "2a", 0, 0, 0], ["Ge", "2b", 0, 0, 0.5], ["Te", "8i", 0.1981, 0.1981, 0.3332]], "relaxed_in": "r²SCAN+rVV10", "starting_structure": "a calculated one, made by putting other elements into a structure from the Materials Project or the Crystallography Open Database and relaxing it with the learned potential PET-OMat"}, "ground_state": {"method": "r²SCAN+rVV10", "program": "dft", "energy_above_hull_meV_per_atom": 0, "magnetic_order": "none"}, "notes_on_the_results": {"notes": ["Every transition is moved up by 0.42 eV, which makes the least direct gap 0.87 eV, as in HSE06. That is also its band gap.", "The transition across r²SCAN+rVV10's least direct gap, at the zone-boundary point k = (0, 0, 1), is forbidden or nearly so: its Kane energy 2|p|²/m is under 0.01 eV. The first transition at that point whose mean Kane energy is 1 eV or more lies 2.65 eV higher.", "Direct absorption that is under 1 per μm, but can still matter in a thick piece, begins at the least direct gap of 0.87 eV.", "The polarisations' onsets lie close together: their spread, from where one reaches 1 per μm to where all do, is 0.03 eV.", "Up to 8 eV, the mean ε₂, smoothed by 0.1 eV, has peaks of 7.1 at 3.2 eV and 13 at 5.0 eV.", "Light of 589 nm lies above the direct gap, so the index there is the real part of a complex one, which we haven't tested and which can change fast with the wavelength. The mean index rises by 0.4422 from 656 to 486 nm, for an Abbe number of 4.4, which doesn't count, since the crystal absorbs at or near those wavelengths.", "Sunlight (AM1.5G) offers 52.1 mA/cm² above the band gap of 0.87 eV, of which a film 500 nm thick on a mirror, with no reflection at its front, absorbs 18.1. With only the radiative loss of a perfect absorber with that gap, a film's efficiency would be 9.3%.", "The onsets share the error of HSE06's gap. In our tests on 27 semiconductors to which it gave under 1 eV, HSE06 missed the measured gap by 0.2 eV on average.", "The remaining notes are on the crystal's structure and ground state.", "In r²SCAN+rVV10, a gap as narrow as this crystal's is often half the real one, or less."]}, "run_times": {"this_property": ["HSE06 single point with band energies (8 atoms, 75 k-points, bands at 1 k-point): 13 s on 16 vCPUs (AMD EPYC).", "r²SCAN+rVV10 single point with independent-particle optics (8 atoms, 5×5×5 k-mesh, 97 bands, k·p interpolation between the k-points): 46 s on 4 vCPUs (Intel Xeon).", "r²SCAN+rVV10 single point with independent-particle optics (8 atoms, 5×5×5 k-mesh, 1 k-point for the optics, 17 empty bands): 27 s on 4 vCPUs (Intel Xeon).", "Together these used 8.3 vCPU-minutes."]}}